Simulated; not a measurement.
{"formula": "Cu2TiSe3", "space_group": "C2/m", "property": "self-trapping of a carrier as a small polaron", "of": {"carrier": "hole"}, "method": {"name": "r²SCAN supercell at one k-point, searched from several distortions in PBEsol, with the carrier's self-interaction avoided by taking its energy from an orbital of the distorted, neutral cell and its forces from a run with a twentieth of it", "program": "VASP 6.6.1, with our DFT code for the permittivities", "known_error": "In 34 cases in oxides and halides, of which only three were free holes, it agreed with measurement on whether a carrier traps itself."}, "notes": ["Only a few of the crystal's bonds and sites were distorted, so a trap elsewhere isn't ruled out.", "The remaining notes are on the crystal's structure and ground state.", "r²SCAN puts Cu's and Ag's filled d levels too high, so such a compound's gap is typically 0.6 to 1.1 eV too narrow, and can close."], "structure": {"cell": {"a": 18.724, "b": 3.758, "c": 6.691, "beta": 95.09}, "sites": [["Cu", "4i", 0.0418, 0, 0.1635], ["Cu", "4i", 0.2898, 0, 0.5626], ["Ti", "4i", 0.3532, 0, 0.9427], ["Se", "4i", 0.0901, 0, 0.8431], ["Se", "4i", 0.2448, 0, 0.2107], ["Se", "4i", 0.4172, 0, 0.6409]], "relaxed_in": "r²SCAN", "starting_structure": "a calculated one, made by putting other elements into a structure from the Materials Project or the Crystallography Open Database and relaxing it with the learned potential PET-OMat"}, "values": {"trapping_energy_eV": 0.0}, "ground_state": {"method": "r²SCAN", "program": "our DFT code", "energy_above_hull_meV_per_atom": 0, "magnetic_order": "none"}, "notes_on_the_results": {"notes": ["The supercell has 48 atoms, and its images lie 10.1 Å apart. In that cell, at one mean-value k-point, away from Γ, VASP relaxed six starting distortions with PBEsol, in which none bound the hole, and then the likeliest of them with r²SCAN. In r²SCAN, at that k-point, the undistorted cell's highest filled orbital is 47% on Se, 42% on Cu and 11% on Ti, counting only what lies within spheres about the atoms.", "No self-trapped hole was found. From the likeliest starting structure it spread too far to count as localised in both functionals, even when the forces that it exerts on the atoms were artificially increased. So the trapping energy is given as 0. A large polaron, wider than the cell, isn't ruled out.", "A starting distortion around a single atom was calculated for Se, Cu and Ti. A lower state may have been missed, since the starting structures covered two of the three sites of Se and one of the two sites of Cu."]}, "run_times": {"this_property": ["Our DFT code, r²SCAN single point (12 atoms, 36 k-points): 9 s on 4 vCPUs (Intel Xeon).", "Our DFT code, r²SCAN DFPT permittivity and Born charges with their ground state (12 atoms, 36 k-points): 3.6 min on 16 vCPUs (AMD EPYC).", "Our DFT code, r²SCAN DFPT Γ-point phonons with their ground state (12 atoms, 36 k-points): 16 min on 16 vCPUs (AMD EPYC)."]}}